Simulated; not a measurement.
{"formula": "BaSrCaSeO6", "space_group": "F-43m", "property": "orbital make-up of the electronic states", "method": {"name": "r²SCAN, with Löwdin's projections of the states", "program": "our DFT code", "known_error": "In our tests on 61 crystals, our DFT code and VASP agreed within 0.05 eV on a centre and 1 point on a share nine times in ten, but another choice of orbitals often changes a share by 10 to 60% of itself, and typically moves a centre by 0.1 eV, or by 0.3 for an early metal's d and 0.7 for a metal's p."}, "notes": ["Our DFT code projects the states on free atoms' orbitals, made orthogonal by Löwdin's method, and our own script averages over energy, so counts and shares are approximate.", "A shell's centre is the mean energy of the middle 80% of its filled states, over all its element's atoms, and its marks are the means around their 10% and 90% points. Its count includes its share of the bonds, so a formally empty shell has one too.", "What a shell has below the lowest energy that is counted, as in the 2s bands of N, O and F, is left out, so its count can be short.", "Energies are from the valence-band top, and states are counted down to −12 eV, or −17 for Ba 5p. A shell may have gaps between its marks, so its centre is a mean and needn't be a level. Weight in a distant band can pull a mark far out, and the centre too.", "The shares of the highest filled and the lowest empty state are means over any states that are degenerate with them. Those within 0.3 eV can differ, since a flatter band nearby can outweigh that state.", "The empty d shells of Ba, Sr and Ca are projected on for the shares, and not for the counts.", "The d shells of Ba, Sr and Ca are wide enough to take in part of the neighbours' states, so their weight in the filled states can be too high.", "These states are calculated without spin–orbit coupling, which would split Ba 5p and Se 4p.", "The remaining notes are on the crystal's structure and ground state.", "The gap in r²SCAN is typically 20 to 30% too narrow, by our tests."], "caution": "Some of these results are doubtful; see the notes after them.", "values": {"filled_shells": {"Ba 5p": {"electrons_per_atom": 5.9, "centre_eV": -10.39, "lower_mark_eV": -10.8, "upper_mark_eV": -8.9}, "Se 4p": {"electrons_per_atom": 1.3, "centre_eV": -5.92, "lower_mark_eV": -6.2, "upper_mark_eV": -5.7}, "O 2p": {"electrons_per_atom": 5.1, "centre_eV": -2.13, "lower_mark_eV": -5.6, "upper_mark_eV": -0.5}}, "shares_within_0.3_eV_of_the_valence_band_top_percent": {"O 2p": 97, "Sr 4d": 1, "Ba 5d": 1, "the rest": 1}, "shares_within_0.3_eV_of_the_conduction_band_bottom_percent": {"O 2p": 46, "Ca 3d": 1, "the rest": 53}, "shares_of_the_highest_filled_state_percent": {"O 2p": 99, "the rest": 1}, "shares_of_the_lowest_empty_state_percent": {"O 2p": 42, "the rest": 58}}, "structure": {"cell": {"a": 8.111}, "sites": [["Ba", "4a", 0, 0, 0], ["Sr", "4b", 0.5, 0.5, 0.5], ["Ca", "4c", 0.25, 0.25, 0.25], ["Se", "4d", 0.75, 0.75, 0.75], ["O", "24g", 0.5273, 0.25, 0.25]], "relaxed_in": "r²SCAN", "starting_structure": "a calculated one from the Materials Project"}, "ground_state": {"method": "r²SCAN", "program": "our DFT code", "energy_above_hull_meV_per_atom": 10, "magnetic_order": "none"}, "notes_on_the_results": {"notes": ["The highest energy at which Ba 5p holds most of the states is −9.79 eV, and the next band begins 3.40 eV above that.", "The rest of the states lies in shells that aren't named, such as most elements' outer s, or in no orbital, as between the atoms. At the conduction-band bottom it is so large that the named shells are a poor description. Most metals' empty p shells aren't projected on, so their neighbours' counts and shares take in part of that weight.", "The remaining notes are on the crystal's structure and ground state.", "Learned potentials relaxed some other structures of this formula and put them higher, and DFT didn't calculate them, so one may still be lower."]}, "run_times": {"this_property": ["Our DFT code, r²SCAN single point with density of states, 2 runs (10 atoms, 6×6×6 k-mesh, 12×12×12 k-mesh for the density of states): 8 to 11 s each on 16 vCPUs (AMD EPYC).", "Of these, the runs added for the analysis of the shells (methods run: r²SCAN) used 2.1 vCPU-minutes.", "Of these, the runs added for the analysis of the band edges (methods run: r²SCAN) used 2.9 vCPU-minutes.", "A calculation may also rest on runs that weren't added for it."]}}